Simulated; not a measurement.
{"formula": "NH4Co(HCO2)Cl2", "space_group": "C2/c", "property": "phonon spectrum", "method": {"name": "harmonic phonons by finite displacements in r²SCAN+U+rVV10", "program": "The DFT code for the forces and phonopy 4.13 for the interpolation, with our own scripts for the force constants and sums", "known_error": "In our tests of r²SCAN on magnetic insulators, mostly with a U, the highest optical frequency at Γ, without any longitudinal shift, was typically 1% from the measured one and at worst 35% (17 crystals), and the entropy, which lacks the spins' part, up to 22% too low (4)."}, "notes": ["The force constants are from frozen waves at 6 distinct wavevectors, on a superlattice that is at least 13 Å across.", "The LO–TO splitting is from Born charges and ε∞ found by perturbation theory with PBEsol+U, on the crystal as relaxed in PBEsol+U, with a U of 3.32 eV on Co, so the longitudinal modes and the highest frequency are less sure than the rest.", "The optical frequencies at Γ are without the shift of the longitudinal modes.", "The sums over the modes are given whether or not the crystal survives to each temperature, and leave out anharmonicity, thermal expansion and the spins' part.", "An instability between the calculated wavevectors could be missed, as could a weak one to a uniform strain.", "The Debye temperature is that of a Debye spectrum with the same mean frequency, and can lie far from the usual one, which rests on the sound waves.", "Wavevectors q are in the reciprocal axes of the conventional cell. After ≡ comes the shortest equivalent one.", "The remaining notes are on the crystal's structure and ground state.", "In our tests on oxides, the gap in r²SCAN with a U missed measured ones by 0.5 eV on average, and was about as often too wide as too narrow.", "r²SCAN+U+rVV10 can choose the wrong magnetic order, or give one to a crystal that really has none."], "caution": "Some of these results are doubtful; see the notes after them.", "values": {"has_imaginary_modes": null, "highest_frequency_cm-1": 3431, "optical_frequencies_at_gamma_cm-1": [12, 93, 94, 105, 109, 122, 134, 138, 139, 144, 150, 155, 157, 166, 175, 179, 186, 192, 200, 201, 211, 212, 229, 236, 236, 240, 257, 273, 282, 292, 300, 305, 326, 330, 331, 343, 358, 489, 490, 774, 782, 1049, 1049, 1370, 1373, 1423, 1425, 1428, 1443, 1481, 1483, 1484, 1493, 1576, 1577, 1700, 1703, 1744, 1745, 3038, 3039, 3122, 3123, 3128, 3137, 3373, 3375, 3403, 3407], "highest_longitudinal_frequency_at_gamma_cm-1": 3431, "frequencies_at_zone_boundary_cm-1": {"q = (1/2, 1/2, 0)": [24, 38, 53, 73, 85, 102, 103, 116, 119, 123, 133, 142, 143, 147, 150, 156, 156, 171, 172, 184, 196, 203, 205, 215, 216, 231, 237, 238, 257, 261, 282, 285, 288, 306, 310, 327, 334, 334, 348, 360, 488, 490, 776, 783, 1049, 1050, 1373, 1374, 1425, 1426, 1429, 1440, 1479, 1484, 1489, 1491, 1577, 1579, 1699, 1704, 1743, 1744, 3038, 3038, 3122, 3122, 3134, 3135, 3375, 3377, 3404, 3417], "q = (1, 0, 0) ≡ (0, 1, 0)": [33, 47, 64, 86, 96, 104, 113, 113, 119, 120, 131, 139, 144, 147, 147, 151, 152, 156, 170, 171, 202, 203, 214, 214, 228, 232, 233, 233, 248, 265, 268, 293, 296, 307, 310, 325, 333, 335, 351, 358, 489, 490, 780, 782, 1049, 1050, 1373, 1379, 1425, 1427, 1429, 1433, 1482, 1486, 1492, 1495, 1576, 1579, 1695, 1708, 1742, 1747, 3038, 3039, 3122, 3123, 3127, 3151, 3379, 3384, 3403, 3407], "q = (1/2, 1/2, 1/2)": [41, 61, 68, 77, 83, 84, 109, 112, 119, 123, 144, 146, 147, 150, 152, 158, 175, 180, 185, 188, 199, 200, 202, 211, 225, 228, 240, 240, 255, 259, 283, 290, 294, 297, 304, 304, 326, 327, 375, 379, 476, 479, 779, 780, 1049, 1049, 1370, 1371, 1428, 1430, 1435, 1443, 1479, 1482, 1492, 1494, 1583, 1602, 1704, 1707, 1742, 1744, 3038, 3038, 3119, 3123, 3147, 3151, 3374, 3375, 3407, 3407], "q = (0, 0, 1/2)": [49, 49, 61, 61, 67, 67, 122, 122, 132, 132, 144, 144, 155, 155, 158, 158, 163, 163, 186, 186, 191, 191, 216, 216, 220, 220, 242, 242, 268, 268, 276, 276, 304, 304, 306, 306, 329, 329, 374, 374, 478, 478, 779, 779, 1049, 1049, 1370, 1370, 1428, 1428, 1442, 1442, 1481, 1481, 1490, 1490, 1601, 1601, 1705, 1705, 1744, 1744, 3038, 3038, 3121, 3121, 3156, 3156, 3373, 3373, 3405, 3405], "q = (1, 0, 1/2) ≡ (0, 1, 1/2)": [63, 63, 80, 80, 88, 88, 111, 111, 116, 116, 126, 126, 143, 143, 158, 158, 180, 180, 192, 192, 206, 206, 208, 208, 219, 219, 238, 238, 254, 254, 288, 288, 298, 298, 306, 306, 324, 324, 377, 377, 477, 477, 780, 780, 1049, 1049, 1371, 1371, 1429, 1429, 1438, 1438, 1485, 1485, 1492, 1492, 1591, 1591, 1701, 1701, 1744, 1744, 3038, 3038, 3120, 3120, 3148, 3148, 3377, 3377, 3405, 3405]}, "dispersion_cm-1": {"(ζ, 0, 0)": {"ζ = 0": [0, 0, 0, 12, 93, 94, 105, 111, 122, 138, 139, 144, 148, 150, 155, 162, 166, 175, 179, 186, 192, 200, 201, 211, 212, 236, 236, 236, 250, 257, 282, 284, 292, 300, 324, 326, 330, 331, 343, 361, 490, 490, 774, 782, 1049, 1050, 1370, 1373, 1424, 1425, 1428, 1443, 1481, 1483, 1486, 1493, 1576, 1577, 1700, 1703, 1744, 1745, 3038, 3039, 3122, 3123, 3128, 3137, 3373, 3375, 3403, 3429], "ζ = 1/2*": [35, 44, 52, 56, 90, 95, 113, 113, 119, 126, 130, 134, 141, 150, 152, 161, 162, 163, 174, 177, 201, 203, 208, 213, 217, 232, 237, 238, 254, 260, 281, 284, 297, 297, 319, 329, 331, 333, 347, 360, 489, 490, 777, 782, 1049, 1050, 1372, 1374, 1426, 1426, 1430, 1439, 1480, 1485, 1490, 1490, 1576, 1580, 1700, 1703, 1743, 1744, 3038, 3039, 3122, 3123, 3131, 3137, 3376, 3376, 3404, 3417], "ζ = 1": [33, 47, 64, 86, 96, 104, 113, 113, 119, 120, 131, 139, 144, 147, 147, 151, 152, 156, 170, 171, 202, 203, 214, 214, 228, 232, 233, 233, 248, 265, 268, 293, 296, 307, 310, 325, 333, 335, 351, 358, 489, 490, 780, 782, 1049, 1050, 1373, 1379, 1425, 1427, 1429, 1433, 1482, 1486, 1492, 1495, 1576, 1579, 1695, 1708, 1742, 1747, 3038, 3039, 3122, 3123, 3127, 3151, 3379, 3384, 3403, 3407]}, "(0, ζ, 0)": {"ζ = 0": [0, 0, 0, 12, 93, 94, 105, 109, 122, 134, 138, 143, 144, 150, 155, 157, 167, 175, 185, 186, 192, 201, 211, 211, 218, 229, 236, 240, 240, 263, 273, 282, 292, 300, 305, 330, 331, 335, 357, 358, 489, 490, 774, 787, 1049, 1049, 1370, 1380, 1423, 1425, 1428, 1443, 1481, 1484, 1492, 1493, 1576, 1577, 1700, 1703, 1745, 1745, 3038, 3039, 3122, 3123, 3128, 3157, 3373, 3396, 3403, 3407], "ζ = 1/2*": [21, 31, 45, 61, 94, 95, 103, 117, 121, 131, 139, 142, 145, 146, 152, 153, 158, 160, 176, 183, 196, 203, 212, 213, 220, 231, 236, 239, 241, 264, 269, 292, 298, 299, 306, 328, 333, 335, 353, 358, 488, 490, 776, 786, 1049, 1049, 1372, 1380, 1424, 1426, 1427, 1439, 1482, 1485, 1493, 1494, 1576, 1578, 1696, 1707, 1743, 1746, 3038, 3039, 3122, 3123, 3127, 3154, 3375, 3391, 3403, 3407], "ζ = 1": [33, 47, 64, 86, 96, 104, 113, 113, 119, 120, 131, 139, 144, 147, 147, 151, 152, 156, 170, 171, 202, 203, 214, 214, 228, 232, 233, 233, 248, 265, 268, 293, 296, 307, 310, 325, 333, 335, 351, 358, 489, 490, 780, 782, 1049, 1050, 1373, 1379, 1425, 1427, 1429, 1433, 1482, 1486, 1492, 1495, 1576, 1579, 1695, 1708, 1742, 1747, 3038, 3039, 3122, 3123, 3127, 3151, 3379, 3384, 3403, 3407]}, "(0, 0, ζ)": {"ζ = 0": [0, 0, 0, 12, 94, 94, 105, 109, 122, 137, 138, 139, 144, 150, 155, 160, 166, 175, 179, 186, 192, 200, 201, 211, 223, 232, 236, 236, 257, 265, 280, 282, 292, 300, 326, 330, 331, 337, 343, 359, 489, 490, 774, 782, 1049, 1049, 1370, 1373, 1423, 1425, 1432, 1443, 1481, 1483, 1488, 1493, 1577, 1628, 1700, 1703, 1744, 1745, 3038, 3039, 3123, 3128, 3137, 3163, 3373, 3375, 3403, 3407], "ζ = 1/4*": [26, 29, 35, 74, 81, 81, 94, 119, 130, 135, 137, 139, 150, 153, 159, 161, 166, 169, 173, 194, 194, 198, 201, 213, 227, 229, 235, 237, 259, 267, 278, 280, 294, 300, 316, 325, 329, 332, 360, 366, 484, 484, 776, 781, 1049, 1049, 1370, 1371, 1426, 1426, 1434, 1445, 1481, 1483, 1489, 1492, 1583, 1621, 1703, 1704, 1744, 1745, 3038, 3038, 3122, 3124, 3143, 3163, 3373, 3374, 3403, 3406], "ζ = 1/2": [49, 49, 61, 61, 67, 67, 122, 122, 132, 132, 144, 144, 155, 155, 158, 158, 163, 163, 186, 186, 191, 191, 216, 216, 220, 220, 242, 242, 268, 268, 276, 276, 304, 304, 306, 306, 329, 329, 374, 374, 478, 478, 779, 779, 1049, 1049, 1370, 1370, 1428, 1428, 1442, 1442, 1481, 1481, 1490, 1490, 1601, 1601, 1705, 1705, 1744, 1744, 3038, 3038, 3121, 3121, 3156, 3156, 3373, 3373, 3405, 3405]}}, "density_of_states": {"bin_width_cm-1": 200, "percent_of_modes": [30, 26, 3, 3, 0, 3, 3, 14, 6, 0, 0, 0, 0, 0, 0, 8, 3, 3]}, "mean_frequency_cm-1": 961, "mean_frequency_by_element_cm-1": {"N": 614, "H": 1704, "Co": 174, "C": 913, "O": 486, "Cl": 167}, "debye_temperature_of_the_mean_frequency_K": 1843, "widest_gap_cm-1": 1291, "branch_groups": [{"branches": 40, "range_cm-1": [0, 379], "kinetic_energy_percent": {"Cl": 30, "O": 21, "H": 16, "Co": 15, "N": 12}}, {"branches": 2, "range_cm-1": [476, 490], "kinetic_energy_percent": {"H": 92}}, {"branches": 2, "range_cm-1": [774, 787], "kinetic_energy_percent": {"O": 77, "C": 21}}, {"branches": 2, "range_cm-1": [1049, 1051], "kinetic_energy_percent": {"H": 56, "C": 38}}, {"branches": 2, "range_cm-1": [1370, 1380], "kinetic_energy_percent": {"O": 54, "C": 39}}, {"branches": 4, "range_cm-1": [1423, 1445], "kinetic_energy_percent": {"H": 85}}, {"branches": 4, "range_cm-1": [1478, 1495], "kinetic_energy_percent": {"H": 87, "N": 12}}, {"branches": 2, "range_cm-1": [1576, 1629], "kinetic_energy_percent": {"C": 67, "O": 22, "H": 10}}, {"branches": 2, "range_cm-1": [1695, 1709], "kinetic_energy_percent": {"H": 99}}, {"branches": 2, "range_cm-1": [1742, 1747], "kinetic_energy_percent": {"H": 100}}, {"branches": 2, "range_cm-1": [3038, 3039], "kinetic_energy_percent": {"H": 92}}, {"branches": 4, "range_cm-1": [3118, 3165], "kinetic_energy_percent": {"H": 94}}, {"branches": 2, "range_cm-1": [3373, 3396], "kinetic_energy_percent": {"H": 95}}, {"branches": 2, "range_cm-1": [3403, 3431], "kinetic_energy_percent": {"H": 92}}], "zero_point_energy_meV_per_atom": 178.7, "vibrational_free_energy_meV_per_atom": {"50 K": 178, "100 K": 177, "200 K": 167, "298 K": 152, "600 K": 79, "1000 K": -58}, "vibrational_entropy_J_per_K_mol_atoms": {"50 K": 1.7, "100 K": 5.4, "200 K": 12.3, "298 K": 17.4, "600 K": 28.2, "1000 K": 37.7}, "isochoric_heat_capacity_J_per_K_mol_atoms": {"50 K": 3.2, "100 K": 7.7, "200 K": 11.9, "298 K": 13.7, "600 K": 17.2, "1000 K": 20.1}, "isochoric_specific_heat_at_298_K_J_per_g_K": 0.853, "mean_on_site_force_constant_N_per_m": {"N": 1022, "H": 249, "Co": 135, "C": 920, "O": 424, "Cl": 69}, "rms_displacement_along_one_axis_at_298_K_Å": null, "rms_displacement_along_one_axis_at_0_K_Å": null, "rms_displacement_by_axis_at_298_K_Å": null}, "structure": {"cell": {"a": 7.564, "b": 11.293, "c": 6.82, "beta": 108.15}, "sites": [["N", "4e", 0, 0.3223, 0.25], ["H", "4e", 0, 0.6767, 0.25], ["H", "8f", 0.0191, 0.2698, 0.3797], ["H", "8f", 0.1127, 0.3763, 0.2677], ["Co", "4a", 0, 0, 0], ["C", "4e", 0, 0.7739, 0.25], ["O", "8f", 0.0137, 0.1762, 0.5901], ["Cl", "8f", 0.2347, 0.0443, 0.3315]], "relaxed_in": "r²SCAN+U+rVV10 (U = 2.3 eV on Co)", "starting_structure": "a calculated one from the Materials Project"}, "ground_state": {"method": "r²SCAN+U+rVV10", "program": "dft", "energy_above_hull_meV_per_atom": 51, "magnetic_order": "antiferromagnetic"}, "notes_on_the_results": {"notes": ["No mode is imaginary at the wavevectors that were calculated. Between them the interpolation dips to 5i cm⁻¹ in a few modes, which is probably its own error.", "The mode of 12 cm⁻¹ at Γ is within the calculation's noise of zero, and so might be imaginary.", "The zone's boundary is listed only where a wave doubles the cell. The softest mode there has 36% of its kinetic energy on Cl, 34% on Co and 18% on O.", "The displacements are unsettled and may be far off, and the sums at 50 to 200 K are less sure than the rest, since they rest on the longest waves, which the interpolation makes too soft.", "The forces are those of its calculated antiferromagnetic order at 0 K.", "The dispersion's lines are in the reciprocal axes of the conventional cell, and run from Γ up to the wave that doubles the primitive cell. A point with * is interpolated, which is least sure for the lowest branches, and can make a real mode imaginary. At ζ = 0 the longitudinal modes have their shift for that direction. Here the interpolation may well make the lowest modes too soft."]}, "run_times": {"this_property": ["r²SCAN+U+rVV10 single point, 175 runs (spin-polarised): from 17 s (24 atoms, 4×4×4 k-mesh) to 94 s (48 atoms, 32 k-points) on 16 vCPUs, summing to 2.2 h.", "PBEsol+U single point, 4 runs (24 atoms, spin-polarised): from 9 s (24 k-points, light settings) to 20 s (36 k-points) on 4 vCPUs (AMD EPYC), summing to 57 s.", "PBEsol+U search for the lowest filling of the orbitals, 2 runs (24 atoms, 12 k-points, spin-polarised, light settings): 16 to 67 s each on 4 vCPUs (AMD EPYC).", "PBEsol+U relaxation, 3 runs (24 atoms, spin-polarised): from 11 s (36 k-points, 2 steps) to 27 s (36 k-points, 11 steps) on 16 vCPUs (AMD EPYC), summing to 59 s.", "PBEsol+U single point with band energies, 2 runs (24 atoms, 144 k-points, spin-polarised): 20 s (bands at 36 k-points) and 30 s (bands at 133 k-points) on 16 vCPUs (AMD EPYC).", "PBEsol+U DFPT permittivity and Born charges with their ground state (24 atoms, 60 k-points, further k-points of its own for the field's response, spin-polarised): 2.7 min on 16 vCPUs (AMD EPYC).", "phonopy, phonon spectrum and thermal properties from given force constants (24 atoms): 8 s on 4 vCPUs (AMD EPYC).", "phonopy, phonon density of states from given force constants (24 atoms): 3 s on 4 vCPUs (AMD EPYC).", "phonopy, phonon dispersion from given force constants (24 atoms): 2 s on 4 vCPUs (AMD EPYC).", "Together these used 37 vCPU-hours."]}}